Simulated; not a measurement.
{"formula": "Sr2ZnP2", "space_group": "Ibam", "property": "point defect", "of": {"defect": "interstitial H"}, "method": {"name": "HSE06 supercell at one k-point, with the atoms held where r²SCAN+rVV10 left them after a search in PBEsol, and corrected for its size", "program": "VASP 6.6.1, with our DFT code for the band gap and the permittivities, and pydefect 0.10.1 for the correction", "known_error": "Hydrogen's levels were 0.09 eV from measured ones on average in eight semiconductors."}, "notes": ["Charges from +1 to −1 were calculated, in a supercell of 50 atoms whose images lie 11.6 Å apart. There, at one mean-value k-point, away from Γ, VASP relaxed ten defect structures with PBEsol, and then, with r²SCAN+rVV10, the best at each charge that the defect held. A relaxation stops, often at its first step in the second functional, once it is predicted to gain under 4 meV more in the first or 8 meV in the second, and that gain is counted. One that runs out of steps may have up to 50 meV left. The size correction (after Kumagai and Oba) uses a static permittivity of 14 to 21 by axis.", "Only its likeliest places were calculated, so a lower one may have been missed. Only the nearest neighbours are listed, so longer bonds may be left out."], "caution": "The crystal's structure or ground state is in some doubt; see the notes after the results.", "values": {"host_band_gap_eV": 1.4, "stable_charges": [1, -1], "transition_levels": [{"charges": "+1/-1", "above_valence_band_eV": 0.92, "below_conduction_band_eV": 0.48}]}, "structure": {"cell": {"a": 6.443, "b": 12.456, "c": 6.173}, "sites": [["Sr", "8j", 0.1912, 0.3594, 0], ["Zn", "4a", 0, 0, 0.25], ["P", "8j", 0.2089, 0.1109, 0]], "relaxed_in": "r²SCAN+rVV10", "starting_structure": "a calculated one from the Open Quantum Materials Database"}, "ground_state": {"method": "r²SCAN+rVV10", "program": "our DFT code", "energy_above_hull_meV_per_atom": 0, "magnetic_order": "none"}, "notes_on_the_results": {"notes": ["VASP then ran HSE06 on two of the defect's structures and on the perfect cell, with the atoms held. Those are the states that were stable in r²SCAN or might become so, and the hybrid hasn't tested any other charge. The valence-band top is the perfect cell's highest level, moved by r²SCAN's step from its k-point to the true top, and the gap of 1.4 eV is HSE06's by our DFT code.", "As the Fermi level rises through the gap, the defect's charge goes from +1 to −1. (+1/−1) lies 0.92 eV above the valence-band top and 0.48 eV below the conduction-band bottom. It takes more than one electron at once (negative U), and there the charge 0 lies 0.45 eV higher by a hydrogen-like estimate.", "Counting from the valence-band top, the study from r²SCAN+rVV10's energies, in the same gap, has (+1/−1) at 0.86 eV.", "At a charge of +1, it has 1 P at 1.46 Å. At a charge of −1, it has 4 Sr at 2.24 to 2.64 Å.", "The remaining notes are on the crystal's structure and ground state.", "At its size, the gap in r²SCAN+rVV10 is typically 20 to 40% too narrow, by our tests, and can be under half the real one."]}, "run_times": {"this_property": ["Our DFT code, r²SCAN single point, 2 runs (10 atoms): 10 s (36 k-points) and 14 s (147 k-points) on 4 vCPUs (AMD EPYC).", "Our DFT code, r²SCAN single point with band energies, 2 runs (10 atoms, 36 k-points): 8 s (bands at 8 k-points) and 21 s (bands at 63 k-points) on 4 vCPUs (AMD EPYC).", "Our DFT code, HSE06 single point with band energies (10 atoms, 75 k-points, bands at 1 k-point): 2.1 min on 16 vCPUs (Intel Xeon).", "Our DFT code, r²SCAN single point with band energies (10 atoms, 75 k-points, bands at 4 k-points): 10 s on 4 vCPUs (Intel Xeon).", "Our DFT code, r²SCAN DFPT Γ-point phonons, permittivity and Born charges with their ground state (10 atoms, 96 k-points, further k-points of its own for the field's response): 40 s on 16 vCPUs (Intel Xeon).", "pydefect, finite-size charge corrections, 12 runs: 1 to 2 s each on 4 vCPUs (AMD EPYC), summing to 13 s.", "Its runs, timed or not, include those on the perfect crystal, and the semilocal search for the defect's structures."]}}